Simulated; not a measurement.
{"formula": "Ti5CoSn3", "space_group": "P6_3/mcm", "property": "relaxed structure and formation energy", "method": {"name": "r²SCAN", "program": "dft", "known_error": "On magnetic metals in our tests, it missed measured formation enthalpies by 0.08 eV per atom and volumes by 2% on average. Its competing phases and elements may have used any of our builds. Put on one zero, their energies agreed within 0.13 meV per atom in nine of ten, but about one magnetic run in fifty ended in another state."}, "notes": ["A learned potential took the relaxation's first steps, and DFT finished it. No distortion of lower symmetry was looked for, except any that an order of spins or orbitals brings, so the crystal may be unstable against one.", "The values with spin–orbit coupling rest on a further run, with no atom moved and the spins started along c. All the others leave it out.", "The hull is built from a list of measured and predicted phases of these elements, in the same method. Most of those were relaxed by a learned potential and then loosely by DFT, which in a few left the potential's cell as it was.", "In our tests the cohesive energies of 22 transition metals missed by 0.4 eV per atom on average, and a compound carries its elements' errors in proportion.", "The states at the Fermi level are averaged over about 0.1 eV.", "A label such as Ti1 counts that element's sites, in the structure's order.", "The formation energy is relative to ω-Ti (lower in r²SCAN than its usual form), ferromagnetic fcc Co (lower in r²SCAN than its usual form) and grey Sn.", "Our list of phases has no other structure of this formula, so none was compared.", "The relaxed crystal is itself among the listed phases, one from the Materials Project.", "r²SCAN puts the magnetic metals Cr, Fe and Co too low in energy beside many of their compounds, so one that has been made can seem unstable, most of all where that element is among its competing phases. In our tests, the formation energies of CoSb, Co₂P, Zr₂Co, HfCo₂, FeGe, FeSi and Cr₃Si lay about 0.1 to 0.2 eV per atom above measured ones, but those of Pt's alloys with Cr or Fe (CrPt₃, FePt, FePt₃ and Fe₃Pt) lay about as far below. r²SCAN puts grey tin, the reference for Sn, about 0.1 eV per atom too far below white tin, the metal (against the real difference in Mehl et al., arXiv:2010.07168). So a metal's formation energy can be about 0.1 eV too high for each Sn atom, as our fit to measured intermetallics also finds, with a wide scatter. That changes its energy above the hull only where elemental Sn is a competing phase.", "r²SCAN can give a metal moments that are too large, or that the real one lacks, and can choose the wrong order."], "values": {"formation_energy_eV_per_atom": -0.387, "energy_above_hull_meV_per_atom": 10, "cohesive_energy_eV_per_atom": 4.6, "band_gap_eV": 0.0, "states_at_fermi_level_per_eV_per_atom": 0.79, "unenhanced_sommerfeld_coefficient_mJ_per_K2_per_mol_of_atoms": 1.86, "density_g_per_cm3": 6.83, "volume_Å3_per_atom": 17.68, "magnetic_order": "ferrimagnetic", "kind_of_order_is_decided_in_this_method": true, "net_moment_μB_per_formula_unit": 0.35, "formation_energy_with_spin_orbit_eV_per_atom": -0.387, "band_gap_with_spin_orbit_eV": 0.0, "states_at_fermi_level_with_spin_orbit_per_eV_per_atom": 0.78, "dimensions_of_bonding": 3, "is_polar": false, "nearest_neighbours_Å": {"Ti–Co": 2.5, "Ti–Ti": 2.74, "Ti–Sn": 2.81}, "neighbours": {"Ti1": "8 Ti (2 at 2.74 and 6 at 3.39 Å) and 6 Sn at 2.88 Å", "Ti2": "2 Co at 2.50 Å (67° apart), 5 Sn (2 at 2.81, 1 at 2.90 and 2 at 2.96 Å) and 8 Ti (4 at 3.39 and 4 at 3.45 Å)", "Co": "6 Ti at 2.50 Å and 2 Co at 2.74 Å", "Sn": "9 Ti at 2.81 to 2.96 Å and 2 Sn at 3.28 Å"}, "shortest_distances_of_other_pairs_Å": {"Co–Sn": 3.48}, "lowest_mixture_of_other_formulas": [{"formula": "Ti6Sn5", "space_group": "P6_3/mmc", "share_of_atoms": 0.524, "formation_energy_eV_per_atom": -0.397, "structure_is_from": "the Materials Project"}, {"formula": "Ti5Sn3", "space_group": "P6_3/mcm", "share_of_atoms": 0.254, "formation_energy_eV_per_atom": -0.388, "structure_is_from": "the Materials Project"}, {"formula": "TiCo", "space_group": "Pm-3m", "share_of_atoms": 0.222, "formation_energy_eV_per_atom": -0.408, "structure_is_from": "the Materials Project"}], "energy_above_that_mixture_meV_per_atom": 10}, "structure": {"cell": {"a": 8.186, "c": 5.485}, "sites": [["Ti", "4d", "1/3", "2/3", 0], ["Ti", "6g", 0.2552, 0, 0.25], ["Co", "2b", 0, 0, 0], ["Sn", "6g", 0.6095, 0, 0.25]], "relaxed_in": "r²SCAN", "before_relaxation": {"source": "a calculated one from the Materials Project", "space_group": "P6_3/mcm", "cell": {"a": 8.208, "c": 5.437}, "sites": [["Ti", "4d", "1/3", "2/3", 0], ["Ti", "6g", 0.2449, 0, 0.25], ["Co", "2b", 0, 0, 0], ["Sn", "6g", 0.6036, 0, 0.25]]}}, "run_times": {"relaxation_and_ground_state": ["The learned potential PET-OMat, first guess at the structure, which DFT may not use (18 atoms): 9 s on 4 vCPUs (AMD EPYC).", "r²SCAN single point, 3 runs (18 atoms): from 19 s (175 k-points, light settings) to 27 s (324 k-points) on 4 vCPUs (AMD EPYC), summing to 73 s.", "r²SCAN single point, 13 runs (spin-polarised): from 13 s (18 atoms, 175 k-points, light settings) to 2.2 min (36 atoms, 180 k-points) on 16 vCPUs (AMD EPYC), summing to 9.6 min.", "r²SCAN relaxation, 3 runs: from 15 s (18 atoms, 175 k-points, 5 steps) to 2.0 min (36 atoms, 72 k-points, spin-polarised, 5 steps) on 16 vCPUs (AMD EPYC), summing to 2.8 min.", "r²SCAN single point with band energies (18 atoms, 360 k-points, bands at 78 k-points, spin-polarised): 42 s on 16 vCPUs (AMD EPYC).", "r²SCAN single point with density of states (18 atoms, 96 k-points, 768-point k-mesh for the density of states, spin-polarised): 24 s on 16 vCPUs (AMD EPYC).", "r²SCAN+SOC single point with density of states (18 atoms, 96 k-points, 768-point k-mesh for the density of states): 86 s on 16 vCPUs (AMD EPYC).", "Together these used 4.1 vCPU-hours."]}}